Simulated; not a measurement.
{"formula": "Ba2CuZn7", "space_group": "P-4m2", "property": "electric field gradients and quadrupole couplings", "method": {"name": "r²SCAN", "program": "dft", "known_error": "In our tests on 74 crystals, 83 quadrupole couplings of various elements lay typically 10% from the measured ones, and within 25% four times in five, though small ones can be far off."}, "notes": ["The gradients are for atoms at rest. Vzz is the tensor's principal value of largest size. A coupling is the size of eQVzz/h, for the isotope's tabulated quadrupole moment Q (Stone, IAEA, INDC(NDS)-0833, 2021). A site's number counts its element's sites in the structure's order."], "caution": "Some of these results are doubtful; see the notes after them.", "values": {"sites": {"Ba": {"Vzz_1e21_V_per_m2": -4.21, "asymmetry": 0.15, "isotope": "137Ba", "quadrupole_coupling_size_MHz": 24.0, "highest_NQR_line_MHz": 12.0}, "Cu": {"Vzz_1e21_V_per_m2": 3.67, "asymmetry": 0.0, "Vzz_axis": "along c", "isotope": "63Cu", "quadrupole_coupling_size_MHz": 19.5, "highest_NQR_line_MHz": 9.76}, "Zn1": {"Vzz_1e21_V_per_m2": 2.04, "asymmetry": 0.0, "isotope": "67Zn", "quadrupole_coupling_size_MHz": 6.03, "highest_NQR_line_MHz": 1.81}, "Zn2": {"Vzz_1e21_V_per_m2": 0.84, "asymmetry": 0.0, "isotope": "67Zn", "quadrupole_coupling_size_MHz": 2.47, "highest_NQR_line_MHz": 0.741}, "Zn3": {"Vzz_1e21_V_per_m2": -0.21, "asymmetry": 0.0, "isotope": "67Zn", "quadrupole_coupling_size_MHz": 0.623, "highest_NQR_line_MHz": 0.187}, "Zn4": {"Vzz_1e21_V_per_m2": 1.13, "asymmetry": 0.59, "isotope": "67Zn", "quadrupole_coupling_size_MHz": 3.33, "highest_NQR_line_MHz": 0.943}, "Zn5": {"Vzz_1e21_V_per_m2": -1.1, "asymmetry": 0.46, "isotope": "67Zn", "quadrupole_coupling_size_MHz": 3.25, "highest_NQR_line_MHz": 0.937}}}, "structure": {"cell": {"a": 4.491, "c": 10.719}, "sites": [["Ba", "2g", 0, 0.5, 0.2454], ["Cu", "1a", 0, 0, 0], ["Zn", "1b", 0.5, 0.5, 0], ["Zn", "1c", 0.5, 0.5, 0.5], ["Zn", "1d", 0, 0, 0.5], ["Zn", "2g", 0, 0.5, 0.6196], ["Zn", "2g", 0, 0.5, 0.891]], "relaxed_in": "r²SCAN", "starting_structure": "a calculated one from the Alexandria database"}, "ground_state": {"method": "r²SCAN", "program": "dft", "energy_above_hull_meV_per_atom": 71, "magnetic_order": "none"}, "notes_on_the_results": {"notes": ["By Löwdin's projections, Cu's d orbitals hold 9.82 electrons, and dxy + dx²−y² − (dxz + dyz)/2 − dz² is 0.00, with z along the axis of Vzz. These counts move charge from anions to cations, so they compare only between sites with like neighbours, and to about 0.03 electron. A positive imbalance makes Vzz more positive, but uneven p orbitals, which aren't counted, often outweigh it.", "At Ba, Zn1, Zn2, Zn3, Zn4 and Zn5, a coarser mesh of k-points may change the gradient by up to a quarter, or by 0.04 × 10²¹ V/m² where it is small."]}, "run_times": {"this_property": ["r²SCAN single point with electric field gradients (10 atoms, 1,960 k-points): 42 s on 16 vCPUs (Intel Xeon).", "r²SCAN single point with electric field gradients (10 atoms, 800 k-points): 55 s on 4 vCPUs (AMD EPYC).", "r²SCAN single point (10 atoms, 384 k-points): 39 s on 4 vCPUs (AMD EPYC).", "Together these used 17 vCPU-minutes."]}}